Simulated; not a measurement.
{"formula": "La3PdIn11", "space_group": "P4/mmm", "property": "optical response and colour of a metal", "method": {"name": "r²SCAN", "program": "dft", "known_error": "In our tests on 21 metals, its reflectance near 633 nm missed the measured one by 4 percentage points in the median, but by 19 to 28 in copper, TiN and AuAl₂, and in an earlier test by 38 in VN."}, "notes": ["The spectrum is that of independent particles, without local fields or spin–orbit coupling. The free electrons' damping isn't calculated, but taken as 0.1 eV. The transitions between bands are smeared by 0.1 eV, and their lifetimes, which would smooth peaks and dips, are left out.", "A reflectance is a flat surface's at normal incidence, and the colour is that of its mirror reflection in daylight. They and ε are means over polarisations. The film is free-standing and has that mean ε, and the sunlight is AM1.5G. The sphere is far smaller than the wavelength, and a value for a range is a mean over photon energy.", "r²SCAN misplaces the f levels of La, so the transitions from or to them are unreliable.", "The lowest plasmon is taken as the first energy at which ε₁ rises through zero with an ε₂ under 2, or under 5 if that zero is sharp. The strongest peak of energy loss can lie far higher. Over 8 eV ε₁ often grazes zero, so the plasmon can be many eV wide, and another zero could have counted. Its energy hasn't been tested against measurement."], "values": {"unscreened_plasma_energy_of_free_electrons_eV": 4.56, "least_unscreened_plasma_energy_over_polarisations_eV": 3.17, "polarisation_of_plasmon_and_onset": "across c", "lowest_plasmon_eV": 11.78, "interband_onset_eV": null, "reflectance_percent": {"450 nm": 66, "550 nm": 72, "633 nm": 72, "650 nm": 71}, "permittivity_at_633_nm": {"ε1": -17, "ε2": 26}, "interband_ε2": {"0.5 eV": 77, "0.75 eV": 53, "1 eV": 45, "1.25 eV": 40, "1.5 eV": 34, "2 eV": 24, "3 eV": 8.4, "5 eV": 7.3}, "plasmonic_quality_−ε1/ε2_at_633_nm": 0.67, "colour_CIELAB": {"L*": 88, "a*": -2, "b*": 5, "C*": 5}, "sunlight_absorbed_by_an_opaque_piece_percent": 30, "daylight_through_a_10_nm_film_percent": 21, "width_of_hyperbolic_range_eV": 0.0, "absorption_of_a_small_sphere_in_water_um2_per_um3": {"400 to 700 nm": 17, "700 to 1350 nm": 3.6}, "mean_interband_ε2_from_800_to_2500_nm": 47}, "structure": {"cell": {"a": 4.767, "c": 17.118}, "sites": [["La", "1a", 0, 0, 0], ["La", "2g", 0, 0, 0.2774], ["Pd", "1b", 0, 0, 0.5], ["In", "1c", 0.5, 0.5, 0], ["In", "2h", 0.5, 0.5, 0.2797], ["In", "4i", 0, 0.5, 0.1381], ["In", "4i", 0, 0.5, 0.4128]], "relaxed_in": "r²SCAN", "starting_structure": "a guess, made by putting other elements into another crystal's structure, and relaxing or resizing it with learned potentials"}, "ground_state": {"method": "r²SCAN", "program": "dft", "energy_above_hull_meV_per_atom": 1, "magnetic_order": "none"}, "notes_on_the_results": {"notes": ["The free electrons' plasma energy is 4.56 eV (5.1 across c and 3.2 along c). The plasmon is given for light polarised across c, where the crystal conducts best. With the transitions between bands, the lowest plasmon lies at 11.78 eV, where that polarisation's ε₁ rises through zero and ε₂, with the free electrons' part, is 0.31.", "For light polarised across c, the ε₂ of the transitions between bands is already over 1 at 0.3 eV, the lowest energy that is looked at, so no onset is given. A clear window, in which it stays under 1 just above the plasmon, is looked for only where the plasmon lies under 5 eV.", "The absorption of a small sphere of it in water has no strong, clear peak between 0.5 and 5 eV, but rises to 73 μm² per μm³ by 5 eV. The sphere's plasmon needs ε₁ near −3.5 and a small ε₂."]}, "run_times": {"this_property": ["r²SCAN single point with independent-particle optics (15 atoms, 243 k-points, 248 bands, k·p interpolation between the k-points): 4.0 min on 4 vCPUs (AMD EPYC)."]}}